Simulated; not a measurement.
{"formula": "Sr6CaHf(BO3)6", "space_group": "R-3", "property": "quasiparticle band gap", "method": {"name": "G₀W₀ from r²SCAN, without phonons or spin–orbit coupling, but for the values that name the coupling", "program": "dft", "known_error": "In our tests on 47 oxides of early transition metals, G₀W₀ from r²SCAN was nearly always too wide: by 0.3 eV on average against ten band gaps, and by 1.2 against 37 edges of absorption. With Ti, V or Cr that is probably partly because our basis is incomplete."}, "notes": ["For the gap with spin–orbit coupling, each band edge is moved as the coupling moves it in r²SCAN.", "Excitons absorb light below this gap: by some tens of meV in a covalent semiconductor, by up to several tenths of an eV in an oxide, and by 1 to 4 eV where molecular ions or separate groups, such as NO₂⁻ or VO₄³⁻, hold them.", "The DFT code gives the quasiparticle levels, and our own scripts extrapolate them in plane waves and k-points and interpolate them onto a denser mesh of k-points.", "Coordinates of k are in the reciprocal axes of the conventional cell."], "caution": "Some of these results are doubtful; see the notes after them.", "structure": {"cell": {"a": 12.291, "c": 9.325}, "sites": [["Sr", "18f", 0.0362, 0.4666, 0.3128], ["Ca", "3a", 0, 0, 0], ["Hf", "3b", 0, 0, 0.5], ["B", "18f", 0.0597, 0.1961, 0.2376], ["O", "18f", 0.0068, 0.2641, 0.1906], ["O", "18f", 0.0345, 0.8669, 0.1538], ["O", "18f", 0.0437, 0.1587, 0.3825]], "relaxed_in": "r²SCAN", "starting_structure": "a calculated one from the Materials Cloud three-dimensional crystals database, as copied in the data set Massive Atomic Diversity"}, "values": {"band_gap_eV": 7.69, "gap_type": "indirect, but nearly direct", "valence_top_at": "zone-boundary point k = (0, 1, 0.5)", "conduction_bottom_at": "Γ", "least_direct_gap_eV": 7.72, "least_direct_gap_at": "Γ", "numerical_error_eV": 0.09, "quasiparticle_weight_at_valence_top": 0.79, "quasiparticle_weight_at_conduction_bottom": 0.85, "gap_between_the_same_states_in_r²SCAN_eV": 5.33, "gap_between_the_same_states_with_bare_exchange_eV": 15.5, "band_gap_with_spin_orbit_eV": 7.65, "least_direct_gap_with_spin_orbit_eV": 7.69}, "ground_state": {"method": "r²SCAN", "program": "dft", "energy_above_hull_meV_per_atom": 0, "band_gap_eV": 5.31, "band_gap_with_spin_orbit_eV": 5.28, "magnetic_order": "none"}, "notes_on_the_results": {"notes": ["Other k-points, in another valley or along a flat band, lie so near an edge in energy that whether the gap is direct is too close to tell. Taken at face value, the valence band is about as high at the zone-boundary point k = (0.5, 0.5, 0) as at the zone-boundary point k = (0, 1, 0.5).", "In r²SCAN the valence-band top is at a point near k = (0.67, −0.56, 0.17), where G₀W₀'s band is too near its own top to tell which is higher.", "On 16 k-points, with the screening and the empty bands cut off at 100 eV, G₀W₀'s gap is an unconverged 7.16 eV. Extrapolating the mesh, from 8 and 16 points, changes that by −0.01 eV. Extrapolating the basis, by runs with harder PAW files and cutoffs of up to 260 eV on a coarser mesh, and by a remainder that is fitted to higher cutoffs in small cells, changes it by +0.53 eV. The numerical error is about ±0.09 eV, mostly from the basis.", "Leaving out phonons usually makes so wide a gap wider than the real one, but G₀W₀ itself can fall short here, and the two errors then partly cancel: against measured gaps with the phonons' narrowing removed, G₀W₀ from r²SCAN was 0.3 eV too narrow in MgO and 0.9 in LiF."]}, "run_times": {"this_property": ["G₀W₀@r²SCAN quasiparticle energies with their ground state, 3 runs (32 atoms): from 18 s (2×2×2 k-mesh, 1,034 bands, 100 eV screening cutoff) to 55 s (1 k-point, 3,983 bands, 260 eV screening cutoff) on 16 vCPUs (AMD EPYC), summing to 94 s.", "G₀W₀@r²SCAN quasiparticle energies with their ground state, 3 runs (32 atoms, 1 k-point): from 16 s (1,034 bands, 100 eV screening cutoff) to 64 s (2,068 bands, 165 eV screening cutoff) on 4 vCPUs (AMD EPYC), summing to 1.9 min.", "r²SCAN single point with band energies (32 atoms, 3×3×3 k-mesh, bands at 2 k-points): 3 s on one H100 GPU.", "r²SCAN single point with band energies (32 atoms, 3×3×3 k-mesh, bands at 2 k-points): 4 s on 16 vCPUs (AMD EPYC).", "r²SCAN+SOC single point with band energies (32 atoms, 3×3×3 k-mesh, with a search for the band edges over many further k-points): 32 s on 16 vCPUs (Intel Xeon).", "Together these used 42 vCPU-minutes and 3 s of an H100."]}}